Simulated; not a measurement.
{"formula": "HfCo6Ge6", "space_group": "P6/mmm", "property": "surface energy and work function", "of": {"face": "(0 0 0 1)", "terminations": ["2 Ge, with Ge at 1.23 Å beneath it as cut", "Ge, with 3 Co at 0.69 Å beneath it as cut"]}, "method": {"name": "r²SCAN on a slab", "program": "dft", "known_error": "In our r²SCAN tests, work functions were 0.2 eV too low on average and up to 0.7 (37 faces of 16 crystals), and five elements' mean surface energies within 21% of measurement; compounds' are untested."}, "notes": ["The slab has no spin, so any moment that Co would take up at the face is left out.", "The surface stress is rough: in our test on one face of a metal, it went from 0.8 to 1.9 N/m with the mesh and the thickness.", "The cut breaks 27.6 Co–Ge (2.40 Å) and 4.6 Ge–Ge (2.46 Å) bonds per nm², for the two new faces together.", "The slab's two sides differ, so its energy and stress are their means, and any pair of numbers is in the order of the terminations.", "The slab is bare and stoichiometric. A learned potential (PET-OMat) chose its cut and starting positions, from which r²SCAN relaxed it, with its middle held. A reconstruction may have been missed, and no other thickness was tried.", "The values leave out spin–orbit coupling.", "The remaining notes are on the crystal's structure and ground state.", "r²SCAN puts the magnetic metals Cr, Fe and Co too low in energy beside many of their compounds, so one that has been made can seem unstable, most of all where that element is among its competing phases."], "structure": {"cell": {"a": 5.006, "c": 7.682}, "sites": [["Hf", "1a", 0, 0, 0], ["Co", "6i", 0.5, 0, 0.2499], ["Ge", "2c", "1/3", "2/3", 0], ["Ge", "2d", "1/3", "2/3", 0.5], ["Ge", "2e", 0, 0, 0.34]], "relaxed_in": "r²SCAN", "starting_structure": "a calculated one from the Materials Project", "slab": {"atoms": 26, "thickness_A": 15.4, "surface_cell": {"a": 5.01, "b": 5.01, "gamma": 120.0}}}, "values": {"mean_surface_energy_J_per_m2": 1.91, "work_function_eV": [5.02, 4.96], "mean_tensile_surface_stress_averaged_over_directions_N_per_m": 3.8, "outer_atoms_move_out_from_slab_middle_A": [{"Ge": 0.06}, {"Ge": 0.11}]}, "ground_state": {"method": "r²SCAN", "program": "dft", "energy_above_hull_meV_per_atom": 74, "magnetic_order": "none"}, "notes_on_the_results": {"notes": ["Another cut of this face gives 1.77 J/m²."]}, "run_times": {"this_property": ["The learned potential PET-OMat, first guess at the structure, which DFT may not use (13 atoms): 8 s on 4 vCPUs (AMD EPYC).", "The learned potential PET-OMat, screening and relaxations of candidate slabs, 4 runs (at most 112 atoms): from 64 s (1 face) to 3.3 min (12 faces) on 16 vCPUs, summing to 7.5 min.", "r²SCAN relaxation in a fixed cell, 6 runs (cell with vacuum): from 19 s (26 atoms, 64 k-points, 5 steps) to 2.8 min (78 atoms, 16 k-points, 5 steps) on 16 vCPUs (AMD EPYC), summing to 8.2 min.", "r²SCAN single point, 10 runs: from 24 s (26 atoms, 121 k-points, cell with vacuum) to 3.3 min (78 atoms, 36 k-points, cell with vacuum) on 16 vCPUs, summing to 13 min.", "r²SCAN single point (13 atoms, 1,089 k-points): 30 s on 4 vCPUs (AMD EPYC).", "Together these used 7.8 vCPU-hours.", "These runs were for 6 cuts of its faces together."]}}